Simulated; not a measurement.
{"formula": "Rb4Ac3NpTe8", "space_group": "R-3m", "property": "electric field gradients and quadrupole couplings", "method": {"name": "r²SCAN+rVV10", "program": "dft", "known_error": "In our tests on 74 crystals, none a known magnet or with a U, 83 quadrupole couplings lay typically 10% from the measured ones, but small ones can be far off, and in four salts with nearly degenerate d orbitals Fe's Mössbauer splittings were mostly 1.6 to 3 times too large."}, "notes": ["The gradients are for atoms at rest. Vzz is the tensor's principal value of largest size. A coupling is the size of eQVzz/h, for the isotope's tabulated quadrupole moment Q (Stone, IAEA, INDC(NDS)-0833, 2021). A site's number counts its element's sites in the structure's order.", "Spin–orbit coupling is left out, which can move the gradients at and beside Np and Te. In our tests it moved some heavy elements' by next to nothing, and Bi's in Bi₂Se₃ by over half.", "We haven't compared a gradient at Ac with measurement, so the known error doesn't cover it.", "The gradients are those of the magnetic state, whose order, uneven filling of the orbitals or slight distortion can give a site a gradient or an asymmetry that the structure's symmetry forbids. Where it makes a site's atoms differ, the largest is given. An NQR line leaves out the hyperfine field of that order, which would split it.", "The remaining notes are on the crystal's structure and ground state.", "A partly filled 5f shell has several states in r²SCAN, and a calculation can end in one that is up to 0.1 eV per atom above the lowest, with another gap and another ranking of the magnetic orders.", "The ground state's moments on neptunium are the spins alone, without the orbital moments that spin–orbit coupling brings. The real moments on neptunium, and their order, may be quite different, or they may vanish.", "With moments on an open 5f shell, the gap in r²SCAN+rVV10 was typically one to two thirds of HSE06's in our tests, both without spin–orbit coupling, which may narrow them.", "With spin–orbit coupling a gap in r²SCAN+rVV10 is usually too narrow, so it needn't be nearer the real one than the gap without.", "r²SCAN+rVV10 can choose the wrong magnetic order, or give one to a crystal that really has none."], "caution": "The crystal's structure or ground state is in some doubt; see the notes after the results.", "structure": {"cell": {"a": 9.59, "c": 25.28}, "sites": [["Rb", "3a", 0, 0, 0], ["Rb", "9e", 0.5, 0, 0], ["Ac", "9d", 0.5, 0, 0.5], ["Np", "3b", 0, 0, 0.5], ["Te", "6c", 0, 0, 0.2397], ["Te", "18h", 0.1614, 0.8386, 0.5707]], "relaxed_in": "r²SCAN+rVV10", "starting_structure": "a calculated one from the Alexandria database"}, "values": {"sites": {"Rb1": {"Vzz_1e21_V_per_m2": -1.86, "asymmetry": 0.0, "Vzz_axis": "along c", "isotope": "87Rb", "quadrupole_coupling_size_MHz": 6.01, "highest_NQR_line_MHz": 3.01}, "Rb2": {"Vzz_1e21_V_per_m2": -2.22, "asymmetry": 0.24, "Vzz_axis": "along c", "isotope": "87Rb", "quadrupole_coupling_size_MHz": 7.16, "highest_NQR_line_MHz": 3.61}, "Ac": {"Vzz_1e21_V_per_m2": 6.01, "asymmetry": 0.35}, "Np": {"Vzz_1e21_V_per_m2": null}, "Te1": {"Vzz_1e21_V_per_m2": 1.28, "asymmetry": 0.0}, "Te2": {"Vzz_1e21_V_per_m2": 3.46, "asymmetry": 0.37}}}, "ground_state": {"method": "r²SCAN+rVV10", "program": "dft", "energy_above_hull_meV_per_atom": 7, "magnetic_order": "ferromagnetic", "kind_of_order_is_decided_in_this_method": false}, "notes_on_the_results": {"notes": ["In 10²¹ V/m², Vzz comes out as +5.84 (asymmetry 0.00) at Np. That isn't given as a value, since the f shell may be partly filled, and this calculation can't be relied on for which of its orbitals are filled.", "The remaining notes are on the crystal's structure and ground state.", "The magnetic order is undecided, since the states that were compared may fill their orbitals differently."]}, "run_times": {"this_property": ["r²SCAN+rVV10 single point with electric field gradients (16 atoms, 4×4×4 k-mesh, spin-polarised): 87 s on 16 vCPUs (Intel Xeon)."]}}